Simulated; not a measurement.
{"material": "amorphous Ta₇₇La₂₃ oxide", "nominal_atomic_percent": {"La": 7.03, "O": 69.42, "Ta": 23.55}, "how_its_cells_were_made": "The learned potential PET-MAD-S 1.6 cooled 6 melts of about 98 atoms (starting temperature 4100 to 4500 K) at 91 to 99 K/ps, with its pressure corrected to DFT's, to 45% of their starting temperature, and then to 300 K in a few ps. VASP, in r²SCAN+rVV10 without spin, then relaxed each glass's atoms and volume at 0 K. Springs kept the hot anions from pairing. So fast a quench leaves more disorder than a real glass has, and the composition may really crystallise or unmix.", "cell": "Number 4 of 6. One cell's values scatter about the glass's.", "atoms_in_the_cell": {"La": 7, "O": 68, "Ta": 23}, "structure": {"method": "A learned potential's quench, last relaxed in r²SCAN+rVV10 by our DFT code.", "cubic_cell_side_angstrom": 10.986, "positions_angstrom": {"La": [[1.75, 2.66, 4.74], [5.77, 2.5, 6.66], [9.81, 10.85, 9.97], [5.46, 4.77, 9.99], [4.44, 1.21, 2.35], [10.85, 7.73, 1.51], [6.51, 6.99, 2.12]], "O": [[7.66, 0.51, 6.83], [7.54, 4.76, 6.57], [0.55, 9.4, 8.72], [8.79, 8.48, 2.7], [0.47, 2.67, 2.53], [5.51, 8.89, 8.91], [1.46, 4.74, 6.24], [5.32, 0.64, 8.22], [3.66, 3.12, 3.35], [6.71, 6.49, 8.77], [7.42, 7.97, 0.24], [2.08, 7.01, 4.9], [10.15, 5.17, 5.23], [9.47, 9.73, 5.33], [7.67, 7.45, 6.41], [6.62, 2.84, 8.98], [7.39, 0.22, 9.61], [9.12, 2.72, 5.69], [6.31, 2.27, 0.82], [6.43, 3.52, 4.68], [5.76, 9.55, 6.38], [3.78, 4.1, 5.72], [1.7, 6.77, 7.62], [3.15, 8.49, 10.3], [2.24, 7.17, 1.73], [2.11, 0.76, 3.25], [2.28, 1.27, 6.52], [7.35, 5.21, 0.48], [4.66, 0.13, 10.83], [3.58, 6.26, 9.17], [1.22, 9.66, 6.06], [5.09, 4.71, 7.63], [8.56, 3.69, 3.05], [8.45, 10.91, 1.04], [8.36, 0.72, 4.07], [5.01, 0.69, 4.7], [9.53, 6.38, 9.25], [10.46, 10.58, 2.75], [1.08, 10.15, 0.59], [2.49, 1.35, 0.69], [10.48, 0.54, 7.47], [2.61, 3.82, 8.47], [10.59, 7.71, 4.48], [8.13, 6.21, 4.02], [1.12, 6.81, 10.32], [3.49, 9.81, 1.81], [3.03, 4.49, 0.18], [4.74, 6.6, 0.53], [4.95, 8.25, 3.22], [7.15, 9.0, 4.35], [10.72, 1.44, 0.47], [1.38, 8.92, 3.19], [5.7, 6.03, 5.03], [5.91, 4.54, 2.41], [4.28, 2.56, 10.0], [3.02, 9.78, 7.94], [10.4, 7.4, 7.04], [10.62, 5.35, 1.53], [3.49, 9.31, 4.75], [8.93, 3.19, 0.4], [1.79, 1.06, 9.19], [0.04, 0.76, 4.92], [0.77, 3.61, 10.5], [8.17, 9.1, 8.47], [3.79, 5.98, 3.33], [9.91, 8.47, 10.38], [6.2, 10.52, 2.69], [4.34, 7.03, 6.97]], "Ta": [[1.43, 10.98, 7.51], [4.77, 4.54, 4.02], [0.54, 6.43, 5.87], [3.07, 5.2, 7.33], [6.65, 10.24, 7.91], [3.0, 10.21, 0.16], [8.08, 7.57, 9.6], [2.93, 6.35, 0.14], [6.26, 6.17, 6.8], [0.1, 7.57, 8.91], [0.79, 0.71, 1.88], [3.06, 7.85, 3.47], [8.44, 4.36, 4.88], [2.4, 2.65, 10.08], [0.29, 9.77, 4.49], [8.6, 7.9, 4.83], [5.97, 1.4, 9.98], [5.29, 9.83, 4.54], [8.12, 10.35, 2.71], [7.44, 3.67, 1.5], [10.66, 3.58, 1.02], [9.3, 0.84, 5.77], [3.86, 8.22, 8.44]]}}, "density": {"method": "The volume that VASP's r²SCAN+rVV10 gave after the learned potential's quench.", "known_error": "It was 4% from the measured density (root mean square) in 45 oxide glasses and dense films.", "g_per_cm3": 7.79}, "thermal_conductivity": {"method": "Calculated by the harmonic theory of Allen and Feldman, in r²SCAN+rVV10 without spin, by our plane-wave PAW DFT code. That relaxed the cell's atoms again at its volume, to 0.003 eV/Å, and found its force constants by perturbation theory, at 500 eV and Γ. They were interpolated to 4×4×4 wavevectors, with the long-ranged forces of the Born charges. A mode's diffusivity sums its couplings to the others by the heat flux, and we gave that sum's delta function a Gaussian's standard deviation of 1.1 meV, which is four spacings of the lower half of the modes. The modes have Bose–Einstein statistics, and the structure is frozen at every temperature. Anharmonicity, the long free paths of sound waves, any electrons' heat and a film's interfaces are left out.", "known_error": "It usually reads low, and it failed its check on films. For about 55 bulk oxide glasses at room temperature, it gave a median 0.8 of the measured value, and 0.65 to 1.1 for eight in ten. About a quarter of those were measured as diffusivities, which we multiplied by our own heat capacities. For 19 oxide and nitride films the median was 0.8 too, but that range was 0.5 to 1.6, and it predicted the changes between one laboratory's films no better than assuming none. In–Zn and In–Ga–Zn oxides read 0.45 to 0.75, and no oxide of Hf or Zr could be checked. Other temperatures are nearly unchecked, and the cold values can be much lower still, as Si₃N₄'s was at 100 K.", "cautions": ["Some of these results are doubtful; see the notes after them."], "at_300_k_w_per_m_k": 0.708, "along_x_y_and_z_at_300_k_w_per_m_k": [0.752, 0.679, 0.692], "by_temperature_w_per_m_k": {"100 K": 0.376, "150 K": 0.502, "200 K": 0.594, "250 K": 0.66, "300 K": 0.708, "400 K": 0.769, "500 K": 0.805, "600 K": 0.826}, "notes_on_the_results": {"cautions": ["In this cell, some interpolated modes away from Γ are imaginary, and are left out."]}}, "dielectric_response": {"method": "Perturbation theory in r²SCAN+rVV10 by our DFT code, on a shifted 2×2×2 mesh, with the ions' part from the harmonic modes at Γ. One soft mode can dominate that part in a cell.", "known_error": "These weren't themselves checked against measurements. In 356 oxide cells both constants were a median 2% above those of a method in VASP, whose static constant erred by about 25% against measured oxides. That one was 1.6 to 1.8 times too high for five of nine films with much La or Zr, and only 0.4 to 0.6 of the four highest measured constants, those of Nb₂O₅, SrTa₂O₆, LaLuO₃ and a bismuth borate.", "electronic_dielectric_constant": 4.49, "static_dielectric_constant": 24.1, "mean_born_charges_e": {"La": 4.44, "O": -2.54, "Ta": 6.17}}, "run_times": ["r²SCAN+rVV10 relaxation, perturbation theory with a field and Allen–Feldman sums in our DFT code (98 atoms): 581 s on 16 vCPUs (AMD EPYC)."]}